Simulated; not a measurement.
{"formula": "MnTaO4", "space_group": "P2/c", "property": "effective masses", "method": {"name": "r²SCAN+U without spin–orbit coupling or phonons, as the bare bands' conductivity masses, averaged over each edge's carriers at 300 K", "program": "The DFT code and BoltzTraP2 26.3.1", "known_error": "We have no test on magnets, whose masses depend strongly on the functional and the U."}, "notes": ["A carrier's mass is the harmonic mean over directions.", "The distance to the next band is the least at one k-point, among the states within 0.1 eV of the edge.", "The moments are held in their order, which a real crystal may have lost at 300 K. Another order, even of nearly the same energy, can halve or double a heavy mass.", "These masses can depend strongly on the U, and with the same U two codes differed by a quarter in one of our tests. Real carriers in such a crystal may hop as small polarons, which are left out.", "The remaining notes are on the crystal's structure and ground state.", "In our tests on oxides, the gap in r²SCAN with a U missed measured ones by 0.5 eV on average, and was about as often too wide as too narrow.", "r²SCAN+U can choose the wrong magnetic order, or give one to a crystal that really has none."], "caution": "Some of these results are doubtful; see the notes after them.", "structure": {"cell": {"a": 4.653, "b": 5.695, "c": 4.977, "beta": 92.21}, "sites": [["Mn", "2e", 0, 0.1575, 0.25], ["Ta", "2f", 0.5, 0.6681, 0.25], ["O", "4g", 0.2277, 0.124, 0.5714], ["O", "4g", 0.2779, 0.3866, 0.072]], "relaxed_in": "r²SCAN+U (U = 1.7 eV on Mn)", "starting_structure": "a calculated one from the Alexandria database"}, "values": {"electron_mass_mₑ": 1.7, "electron_masses_by_direction_mₑ": {"at 13° from [10−1]": 1.1, "at 17° from [101]": 2.2, "along b": 2.5}, "electron_density_of_states_mass_mₑ": 1.7, "effective_density_of_conduction_states_at_300_K_per_cm3": 5.4e+19, "distance_to_the_next_conduction_band_of_its_spin_eV": 0.2, "hole_mass_mₑ": 1.2, "hole_masses_by_direction_mₑ": {"at 10° from [10−1]": 0.62, "along b": 1.2, "at 6° from [101]": 8.5}, "hole_density_of_states_mass_mₑ": 1.8, "effective_density_of_valence_states_at_300_K_per_cm3": 5.8e+19, "distance_to_the_next_valence_band_of_its_spin_eV": 0.56}, "ground_state": {"method": "r²SCAN+U", "program": "dft", "energy_above_hull_meV_per_atom": 8, "magnetic_order": "antiferromagnetic"}, "notes_on_the_results": {"notes": ["The gap of these bands, 0.93 eV, is well under HSE06's, 2.26, but HSE06 can overstate the gaps of such compounds, so either may be the nearer.", "The magnetic cell is twice as large as the crystal's primitive cell. That folds the bands, so the next band can be the same one, brought from another wavevector.", "The remaining notes are on the crystal's structure and ground state.", "The crystal lies 8 meV per atom above another structure of this formula, one from the Materials Project in space group P-1."]}, "run_times": {"this_property": ["r²SCAN+U single point with band energies, 5 runs (24 atoms, 150 k-points, spin-polarised): from 25 s (bands at 67 k-points) to 79 s (bands at 320 k-points) on 16 vCPUs (AMD EPYC), summing to 4.7 min.", "BoltzTraP2, band interpolation and Boltzmann transport (24 atoms, 8 bands, 583 irreducible k-points): 7 s on 4 vCPUs (AMD EPYC).", "Together these used 75 vCPU-minutes."]}}